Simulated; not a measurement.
{"formula": "Y4CNS2", "space_group": "P2/m", "property": "plasma frequency and Fermi velocity", "method": {"name": "r²SCAN", "program": "The DFT code and BoltzTraP2 26.3.1", "known_error": "In our tests on 28 metals, its plasma frequencies missed the measured ones by 13% in the median and were mostly too high, most of all in the magnets Fe and FeSn, at 1.7 and 2.6 times the measured."}, "notes": ["BoltzTraP2 interpolated the bands from 396 irreducible k-points. The sums over the Fermi surface are at 300 K, without spin–orbit coupling. The plasma frequency is Drude's, unscreened. All electrons are taken to have one mean free path λ, which isn't calculated. Correlations that make electrons heavier are left out."], "structure": {"cell": {"a": 6.349, "b": 3.675, "c": 6.63, "beta": 108.66}, "sites": [["Y", "2m", 0.2621, 0, 0.7896], ["Y", "2n", 0.2373, 0.5, 0.2129], ["C", "1a", 0, 0, 0], ["N", "1e", 0.5, 0.5, 0], ["S", "1f", 0, 0.5, 0.5], ["S", "1g", 0.5, 0, 0.5]], "relaxed_in": "r²SCAN", "starting_structure": "a calculated one from the Alexandria database"}, "values": {"plasma_frequency_eV": 4.07, "rms_fermi_velocity_1e5_m_per_s": 7.6, "resistivity_times_mean_free_path_1e-16_ohm_m2": 22.7, "lowest_plasma_frequency_eV": 3.82, "highest_plasma_frequency_eV": 4.23, "resistivity_times_mean_free_path_along_best_axis_1e-16_ohm_m2": 21.5, "resistivity_times_mean_free_path_along_worst_axis_1e-16_ohm_m2": 24.5}, "ground_state": {"method": "r²SCAN", "program": "dft", "energy_above_hull_meV_per_atom": 14, "magnetic_order": "none"}, "notes_on_the_results": {"notes": ["The plasma frequency is 4.23 eV along b, 4.16 at 3° from a and 3.82 at 3° from the normal to the ab plane, with a root mean square of 4.07. On their own k-mesh, these sums have 0.20 states per eV and atom at the Fermi level.", "The resistivity times λ is 21.5 × 10⁻¹⁶ Ω m² along b, 22.2 at 3° from a and 24.5 at 3° from the normal to the ab plane, with a harmonic mean of 22.7."]}, "run_times": {"this_property": ["r²SCAN single point with band energies, 3 runs (8 atoms, 324 k-points): from 7 s (bands at 320 k-points) to 10 s (bands at 396 k-points) on 16 vCPUs (AMD EPYC), summing to 25 s.", "BoltzTraP2, band interpolation and Boltzmann transport, 2 runs (8 atoms, 2 bands): 3 s (396 irreducible k-points) and 4 s (144 irreducible k-points) on 4 vCPUs (AMD EPYC).", "Together these used 7.1 vCPU-minutes."]}}